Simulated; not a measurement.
{"formula": "Sr3CaS4", "space_group": "Cmmm", "property": "infrared spectrum", "method": {"name": "r²SCAN+rVV10, from the harmonic vibrations at Γ and the Born charges, with the response to a field in r²SCAN", "program": "dft", "known_error": "In our tests of r²SCAN on 200 measured infrared and Raman lines of 41 crystals, half of the frequencies were within 1.6% and nine in ten within 7%, soft ones worst, but no intensity was compared with a measurement."}, "notes": ["By symmetry, the optical modes are 2Ag + 2B1g + B2g + B3g, seen in Raman spectra alone; 4B1u + 5B2u + 5B3u, seen in infrared spectra alone; and Au, seen in neither.", "Only a few kinds of bond are examined in naming a mode's motion, so it may also stretch others.", "The lines are at their harmonic, transverse frequencies. Stability away from Γ wasn't calculated. Intensities are areas, averaged over directions and for a mole of the formula as it's written. A relative one has the largest as 100, and is null where symmetry forbids the line. Brackets give the direction of the field that is absorbed. Only the main shares of the kinetic energy are given.", "The remaining notes are on the crystal's structure and ground state.", "The gap in r²SCAN+rVV10 is typically 20 to 30% too narrow, by our tests."], "caution": "Some of these results are doubtful; see the notes after them.", "values": {"infrared_active_lines": 14, "strongest_line_cm-1": 191, "its_intensity_km_per_mol": 697, "total_intensity_km_per_mol": 2975, "highest_polar_longitudinal_frequency_cm-1": 310, "lines": [{"frequency_cm-1": 92, "symmetry": "B1u (∥ c)", "relative_intensity": 0, "raman_active": false, "kinetic_energy": "Sr 80%, S 18%"}, {"frequency_cm-1": 92, "symmetry": "B3u (∥ a)", "relative_intensity": 0, "raman_active": false, "kinetic_energy": "Sr 77%, S 19%"}, {"frequency_cm-1": 116, "symmetry": "Au", "relative_intensity": null, "raman_active": false, "kinetic_energy": "Sr 100%"}, {"frequency_cm-1": 116, "symmetry": "B2u (∥ b)", "relative_intensity": 0, "raman_active": false, "kinetic_energy": "Sr 88%"}, {"frequency_cm-1": 121, "symmetry": "B3u (∥ a)", "relative_intensity": 0, "raman_active": false, "kinetic_energy": "Sr 78%, Ca 17%"}, {"frequency_cm-1": 128, "symmetry": "B1u (∥ c)", "relative_intensity": 0, "raman_active": false, "kinetic_energy": "Ca 60%, Sr 29%"}, {"frequency_cm-1": 150, "symmetry": "B2u (∥ b)", "relative_intensity": 0, "raman_active": false, "kinetic_energy": "Sr 65%, Ca 26%"}, {"frequency_cm-1": 175, "symmetry": "Ag", "relative_intensity": null, "raman_active": true, "kinetic_energy": "S 100%"}, {"frequency_cm-1": 177, "symmetry": "B2g", "relative_intensity": null, "raman_active": true, "kinetic_energy": "S 100%"}, {"frequency_cm-1": 183, "symmetry": "B3u (∥ a)", "relative_intensity": 79, "raman_active": false, "kinetic_energy": "S 61%, Sr 39%", "motion": "stretches Sr–S"}, {"frequency_cm-1": 187, "symmetry": "B2u (∥ b)", "relative_intensity": 96, "raman_active": false, "kinetic_energy": "S 61%, Sr 39%", "motion": "stretches Sr–S"}, {"frequency_cm-1": 191, "symmetry": "B1u (∥ c)", "relative_intensity": 100, "raman_active": false, "kinetic_energy": "S 62%, Ca 28%", "motion": "stretches Ca–S and Sr–S"}, {"frequency_cm-1": 208, "symmetry": "B2u (∥ b)", "relative_intensity": 24, "raman_active": false, "kinetic_energy": "Ca 52%, Sr 38%", "motion": "stretches Ca–S"}, {"frequency_cm-1": 210, "symmetry": "B3g", "relative_intensity": null, "raman_active": true, "kinetic_energy": "S 100%", "motion": "stretches Sr–S"}, {"frequency_cm-1": 212, "symmetry": "B1g", "relative_intensity": null, "raman_active": true, "kinetic_energy": "S 100%", "motion": "stretches Sr–S"}, {"frequency_cm-1": 217, "symmetry": "B3u (∥ a)", "relative_intensity": 12, "raman_active": false, "kinetic_energy": "S 65%, Sr 20%, Ca 15%", "motion": "stretches Sr–S"}, {"frequency_cm-1": 218, "symmetry": "B1u (∥ c)", "relative_intensity": 41, "raman_active": false, "kinetic_energy": "S 79%, Sr 21%", "motion": "stretches Sr–S"}, {"frequency_cm-1": 222, "symmetry": "B3u (∥ a)", "relative_intensity": 50, "raman_active": false, "kinetic_energy": "Ca 54%, Sr 25%, S 21%", "motion": "stretches Ca–S and Sr–S"}, {"frequency_cm-1": 240, "symmetry": "B2u (∥ b)", "relative_intensity": 23, "raman_active": false, "kinetic_energy": "S 90%", "motion": "stretches Sr–S"}, {"frequency_cm-1": 247, "symmetry": "Ag", "relative_intensity": null, "raman_active": true, "kinetic_energy": "S 100%"}, {"frequency_cm-1": 267, "symmetry": "B1g", "relative_intensity": null, "raman_active": true, "kinetic_energy": "S 100%", "motion": "stretches Sr–S"}]}, "structure": {"cell": {"a": 8.396, "b": 11.869, "c": 4.196}, "sites": [["Sr", "2a", 0, 0, 0], ["Sr", "4f", 0.25, 0.25, 0.5], ["Ca", "2b", 0.5, 0, 0], ["S", "4h", 0.2587, 0, 0.5], ["S", "4i", 0, 0.2545, 0]], "relaxed_in": "r²SCAN+rVV10", "starting_structure": "a calculated one from the Materials Project"}, "ground_state": {"method": "r²SCAN+rVV10", "program": "dft", "energy_above_hull_meV_per_atom": 14, "magnetic_order": "none"}, "notes_on_the_results": {"notes": ["The second strongest line, at 187 cm⁻¹, is 96% as strong as the strongest, so a small error could make them change places.", "The Born charges, as means over directions and each element's atoms, are 2.36 for Sr, 2.34 for Ca and −2.35 for S."]}, "run_times": {"this_property": ["r²SCAN+rVV10 finite-difference Γ-point phonons with their ground state (8 atoms, 80 k-points): 6.8 min on 4 vCPUs (AMD EPYC 7R43).", "r²SCAN DFPT permittivity and Born charges with their ground state (8 atoms, 80 k-points, further k-points of its own for the field's response): 17 s on 4 vCPUs (AMD EPYC).", "Together these used 28 vCPU-minutes."]}}